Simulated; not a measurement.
{"formula": "Nb2SeS3", "space_group": "P3m1", "property": "magnetic ground state among collinear orders", "method": {"name": "r²SCAN+rVV10", "program": "dft", "known_error": "On metals with no moment on V to Ni or in an f shell in our tests, it told rightly whether a magnet has a net moment or is an antiferromagnet in 4 of 7, gave moments to 7 of 18 that have no magnetic order, and made weak magnets' moments several times too large. Its competing phases and elements may have used any of our builds. Put on one zero, their energies agreed within 0.13 meV per atom in nine of ten, but about one magnetic run in fifty ended in another state."}, "notes": ["The moments are spins alone, and a site's is that within a sphere whose radius is about 0.4 of its atom's shortest bond.", "A label such as Nb1 counts that element's sites, in the structure's order.", "r²SCAN+rVV10 can give a metal moments that are too large, or that the real one lacks, and can choose the wrong order."], "caution": "Some of these results are doubtful; see the notes after them.", "values": {"magnetic_order": "ferromagnetic", "kind_of_order_is_decided_in_this_method": false, "net_moment_μB_per_formula_unit": 1.63, "magnetisation_T": 0.16, "site_moments_μB": {"Nb1": 0.41, "Nb2": 0.46, "S1": 0.04}, "spin_polarisation_at_fermi_level_percent": -67, "list_of_orders": [{"order": "parallel spins", "energy_meV_per_magnetic_atom": 0}, {"order": "spins opposed in none of the Nb1–Nb1 pairs at 5.85 Å, none of the Nb1–Nb2 pairs at 5.97 Å and all at 6.33 Å", "energy_meV_per_magnetic_atom": 1.2}, {"order": "spins opposed in all of the Nb1–Nb1 pairs at 5.85 Å (0.4 μB on only half of the Nb)", "energy_meV_per_magnetic_atom": 1.9}]}, "structure": {"cell": {"a": 3.377, "c": 12.295}, "sites": [["Nb", "1a", 0, 0, 0], ["Nb", "1a", 0, 0, 0.4853], ["Se", "1b", "1/3", "2/3", 0.6258], ["S", "1b", "1/3", "2/3", 0.3621], ["S", "1c", "2/3", "1/3", 0.1257], ["S", "1c", "2/3", "1/3", 0.8741]], "relaxed_in": "r²SCAN+rVV10", "starting_structure": "a calculated one from the Open Quantum Materials Database"}, "ground_state": {"method": "r²SCAN+rVV10", "program": "dft", "energy_above_hull_meV_per_atom": 11}, "notes_on_the_results": {"notes": ["By their coarse meshes of k-points, the list's energies can be several meV off.", "The polarisation is averaged over about 0.1 eV, and is negative since it favours the minority spin.", "The magnetic order is undecided, since the lowest states are too close to rank with confidence. One of them has opposed spins and no net moment, and the values are for another.", "No state is clearly lower than this one, of those found from 12 collinear starts. The list's distances and energies, per Nb, are from rougher runs with fewer k-points, on the structure relaxed from parallel spins. With the two compared states relaxed and with the full k-points, the best other state (spins opposed in all of the Nb1–Nb1 pairs at 5.85 Å) lies 0.1 meV per Nb lower. That is so slight that parallel spins are shown by convention. The list leaves out further states, from +2.1 up.", "It isn't a half-metal: the minority spin has a gap of 0.20 eV, but the Fermi level lies 0.14 eV above it."]}}